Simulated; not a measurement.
{"formula": "Sr2Pd4InGe3", "space_group": "P-4m2", "property": "electric field gradients and quadrupole couplings", "method": {"name": "r²SCAN", "program": "our DFT code", "known_error": "In our tests on 74 crystals, 83 quadrupole couplings of various elements lay typically 10% from the measured ones, and within 25% four times in five, though small ones can be far off."}, "notes": ["The gradients are for atoms at rest. Vzz is the tensor's principal value of largest size. A coupling is the size of eQVzz/h, for the isotope's tabulated quadrupole moment Q (Stone, IAEA, INDC(NDS)-0833, 2021). A site's number counts its element's sites in the structure's order.", "Spin–orbit coupling is left out, which can move the gradients at and beside In. In our tests it moved some heavy elements' by next to nothing, and Bi's in Bi₂Se₃ by over half."], "caution": "Some of these results are doubtful; see the notes after them.", "values": {"sites": {"Sr": {"Vzz_1e21_V_per_m2": 1.63, "asymmetry": 0.54, "isotope": "87Sr", "quadrupole_coupling_size_MHz": 12.1, "highest_NQR_line_MHz": 1.96}, "Pd1": {"Vzz_1e21_V_per_m2": 5.19, "asymmetry": 0.0, "isotope": "105Pd", "quadrupole_coupling_size_MHz": 82.9, "highest_NQR_line_MHz": 24.9}, "Pd2": {"Vzz_1e21_V_per_m2": 5.4, "asymmetry": 0.0, "isotope": "105Pd", "quadrupole_coupling_size_MHz": 86.1, "highest_NQR_line_MHz": 25.8}, "Pd3": {"Vzz_1e21_V_per_m2": 5.03, "asymmetry": 0.23, "isotope": "105Pd", "quadrupole_coupling_size_MHz": 80.2, "highest_NQR_line_MHz": 23.8}, "In": {"Vzz_1e21_V_per_m2": -6.74, "asymmetry": 0.0, "Vzz_axis": "along c", "isotope": "115In", "quadrupole_coupling_size_MHz": 126, "highest_NQR_line_MHz": 21.0}, "Ge1": {"Vzz_1e21_V_per_m2": -6.96, "asymmetry": 0.0, "isotope": "73Ge", "quadrupole_coupling_size_MHz": 33.0, "highest_NQR_line_MHz": 5.5}, "Ge2": {"Vzz_1e21_V_per_m2": -1.42, "asymmetry": 0.34, "isotope": "73Ge", "quadrupole_coupling_size_MHz": 6.74, "highest_NQR_line_MHz": 1.11}}}, "structure": {"cell": {"a": 4.423, "c": 10.499}, "sites": [["Sr", "2g", 0, 0.5, 0.2432], ["Pd", "1a", 0, 0, 0], ["Pd", "1b", 0.5, 0.5, 0], ["Pd", "2g", 0, 0.5, 0.6439], ["In", "1c", 0.5, 0.5, 0.5], ["Ge", "1d", 0, 0, 0.5], ["Ge", "2g", 0, 0.5, 0.8825]], "relaxed_in": "r²SCAN", "starting_structure": "a calculated one from the Alexandria database"}, "ground_state": {"method": "r²SCAN", "program": "our DFT code", "energy_above_hull_meV_per_atom": 24, "magnetic_order": "none"}, "notes_on_the_results": {"notes": ["By Löwdin's projections, In's p orbital along the axis of Vzz holds 0.78 electrons, and the two across it 0.63 each on average. These counts move charge from anions to cations, so they compare only between sites with like neighbours, and to about 0.03 electron. In our tests an imbalance of under 0.2 electron followed the gradient poorly.", "The gradient at Pd1, Pd2 and Pd3 is what is left of large parts that cancel. In our repeats of gradients over 0.3 × 10²¹ V/m² that passed our other checks, our DFT code's and VASP's sizes differed by over a quarter at 3 of 36 sites of Pd and 12 of 55 of Pt.", "At Sr, Pd1, Pd2, Pd3, Ge1 and Ge2, a coarser mesh of k-points may change the gradient by up to a quarter, or by 0.04 × 10²¹ V/m² where it is small."]}, "run_times": {"this_property": ["Our DFT code, r²SCAN single point with electric field gradients, 2 runs (10 atoms): 19 s (968 k-points) and 27 s (1,960 k-points) on 16 vCPUs (AMD EPYC).", "Our DFT code, r²SCAN single point (10 atoms, 432 k-points): 46 s on 4 vCPUs (AMD EPYC).", "Together these used 15 vCPU-minutes."]}}